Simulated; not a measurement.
{"formula": "Cu5Al", "space_group": "Amm2", "property": "Bader charges", "method": {"name": "r²SCAN, with Bader's analysis of the density", "program": "our DFT code", "known_error": "In our tests on over 100 crystals, our DFT code's and VASP's mean charges of an element differed by 0.01 e in the median, and by about 0.3 e at most, in perchlorates, where our DFT code's match a calculation with all the electrons."}, "notes": ["Sites are numbered by element in the order of the structure's list, and are given only where an element's atoms differ by 0.05 e or more.", "A Bader charge is not an oxidation state: in a salt it's usually smaller, and in an alloy it also counts how the atoms share the space.", "Our own script averages the atoms' charges, and gives any maximum of the density on a bond between two like atoms of a non-metal or metalloid to those atoms.", "Electrons between the atoms, as in an electride, count as an atom's unless the density has a maximum there."], "structure": {"cell": {"a": 4.155, "b": 2.641, "c": 13.023}, "sites": [["Cu", "2a", 0, 0, 0], ["Cu", "2a", 0, 0, 0.3306], ["Cu", "2a", 0, 0, 0.6649], ["Cu", "2b", 0.5, 0, 0.2135], ["Cu", "2b", 0.5, 0, 0.5488], ["Al", "2b", 0.5, 0, 0.881]], "relaxed_in": "r²SCAN", "starting_structure": "a calculated one from the Alexandria database"}, "values": {"mean_charges_e": {"Cu": -0.29, "Al": 1.45}, "charges_of_unlike_sites_e": {"Cu1": -0.2, "Cu2": -0.62, "Cu3": 0.0, "Cu4": -0.32, "Cu5": -0.31}, "mean_basin_volumes_Å3": {"Cu": 12.7, "Al": 7.7}}, "ground_state": {"method": "r²SCAN", "program": "our DFT code", "energy_above_hull_meV_per_atom": 37, "magnetic_order": "none"}, "notes_on_the_results": {"notes": ["The remaining notes are on the crystal's structure and ground state.", "The crystal lies 37 meV per atom above another structure of this formula, one from Alexandria in space group P-62m."]}, "run_times": {"this_property": ["Our DFT code, r²SCAN single point with Bader charges (6 atoms, 1,260 k-points): 70 s on 4 vCPUs (Intel Xeon)."]}}